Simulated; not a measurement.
{"formula": "YSc2In", "space_group": "P4/mmm", "property": "plasma frequency and Fermi velocity", "method": {"name": "r²SCAN", "program": "The DFT code and BoltzTraP2 26.3.1", "known_error": "In our tests on 28 metals, its plasma frequencies missed the measured ones by 13% in the median and were mostly too high, most of all in the magnets Fe and FeSn, at 1.7 and 2.6 times the measured."}, "notes": ["BoltzTraP2 interpolated the bands from 484 irreducible k-points. The sums over the Fermi surface are at 300 K, without spin–orbit coupling. The plasma frequency is Drude's, unscreened. All electrons are taken to have one mean free path λ, which isn't calculated. Correlations that make electrons heavier are left out.", "These are the figures of the magnetic order that is given, and can change much with that order.", "The remaining notes are on the crystal's structure and ground state.", "r²SCAN can give a metal moments that are too large, or that the real one lacks, and can choose the wrong order."], "structure": {"cell": {"a": 4.639, "c": 4.68}, "sites": [["Y", "1a", 0, 0, 0], ["Sc", "2e", 0, 0.5, 0.5], ["In", "1c", 0.5, 0.5, 0]], "relaxed_in": "r²SCAN", "starting_structure": "a calculated one from the Alexandria database"}, "values": {"plasma_frequency_eV": 2.63, "rms_fermi_velocity_1e5_m_per_s": 2.79, "resistivity_times_mean_free_path_1e-16_ohm_m2": 23.1, "lowest_plasma_frequency_eV": 2.36, "highest_plasma_frequency_eV": 2.76, "resistivity_times_mean_free_path_along_best_axis_1e-16_ohm_m2": 20.8, "resistivity_times_mean_free_path_along_worst_axis_1e-16_ohm_m2": 29.4, "spin_polarisation_of_current_percent": 28}, "ground_state": {"method": "r²SCAN", "program": "dft", "energy_above_hull_meV_per_atom": 42, "magnetic_order": "ferromagnetic"}, "notes_on_the_results": {"notes": ["The plasma frequency is 2.76 eV in the ab plane and 2.36 along c, with a root mean square of 2.63.", "The resistivity times λ is 20.8 × 10⁻¹⁶ Ω m² in the ab plane and 29.4 along c, with a harmonic mean of 23.1.", "The mean plasma frequency is 2.11 eV for the majority spin and 1.57 eV for the minority spin, which add in squares. In these sums the two spins have 0.75 and 0.11 states per eV and atom, with root-mean-square velocities of 2.39 and 4.65 × 10⁵ m/s. With one relaxation time, the current's spin polarisation is 28%, in favour of the majority spin."]}, "run_times": {"this_property": ["r²SCAN single point with band energies, 5 runs (4 atoms, 2,000 k-points, spin-polarised): from 7 s (bands at 80 k-points) to 20 s (bands at 484 k-points) on 16 vCPUs (AMD EPYC), summing to 68 s.", "BoltzTraP2, band interpolation and Boltzmann transport, 3 runs (4 atoms, 10 bands): from 4 s (196 irreducible k-points) to 5 s (484 irreducible k-points) on 4 vCPUs (AMD EPYC), summing to 14 s.", "Together these used 19 vCPU-minutes."]}}